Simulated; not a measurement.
{"formula": "Fr2KNiF6", "space_group": "I4/mmm", "property": "effective masses", "method": {"name": "r²SCAN+U without spin–orbit coupling or phonons, as the bare bands' conductivity masses, averaged over each edge's carriers at 300 K", "program": "The DFT code and BoltzTraP2 26.3.1"}, "notes": ["A carrier's mass is the harmonic mean over directions.", "The distance to the next band is the least at one k-point, among the states within 0.1 eV of the edge.", "A density-of-states mass is that of one band with both spins which would hold as many carriers.", "The moments are held in their order, which a real crystal may have lost at 300 K. Another order, even of nearly the same energy, can halve or double a heavy mass.", "Values are capped at 50 mₑ. A heavier mass is only rough, and the interpolation's noise can make it far too light.", "These masses can depend strongly on the U, and with the same U two codes differed by a quarter in one of our tests. Real carriers in such a crystal may hop as small polarons, which are left out.", "Coordinates of k are in the reciprocal axes of the conventional cell.", "The remaining notes are on the crystal's structure and ground state.", "Nearly all the compounds of Fr from which the hull is built are copies of like elements' compounds, so a missing competing phase is likelier than usual.", "In our tests on five chlorides and bromides, the gap in r²SCAN with a U was up to 1.5 eV too narrow. We have tested no fluoride, whose gap may be several eV too narrow.", "r²SCAN+U can choose the wrong magnetic order, or give one to a crystal that really has none."], "caution": "Some of these results are doubtful; see the notes after them.", "structure": {"cell": {"a": 6.317, "c": 9.251}, "sites": [["Fr", "4d", 0, 0.5, 0.25], ["K", "2a", 0, 0, 0], ["Ni", "2b", 0, 0, 0.5], ["F", "4e", 0, 0, 0.2813], ["F", "8h", 0.2952, 0.2952, 0]], "relaxed_in": "r²SCAN+U (U = 2.4 eV on Ni)", "starting_structure": "a guess, made by putting other elements into another crystal's structure, with its cell estimated from like compounds, by learned potentials and a fit to DFT's volumes"}, "values": {"electron_mass_mₑ": 6.7, "electron_masses_by_direction_mₑ": {"in the ab plane": 4.5, "along c": "over 50"}, "electron_density_of_states_mass_mₑ": 6.5, "effective_density_of_conduction_states_at_300_K_per_cm3": 4.1e+20, "conduction_bottom_at": "zone-boundary point k = (0.5, 0.5, 0)", "distance_to_the_next_conduction_band_of_its_spin_eV": 4.97, "distance_to_the_conduction_bottom_of_the_other_spin_eV": 1.51, "hole_mass_mₑ": 5.6, "hole_masses_by_direction_mₑ": {"in the ab plane": "over 50", "along c": 2.0}, "hole_density_of_states_mass_mₑ": 10, "effective_density_of_valence_states_at_300_K_per_cm3": 8.5e+20, "valence_top_at": "zone-boundary point k = (0.5, 0, 0.5)", "distance_to_the_next_valence_band_of_its_spin_eV": 0.57, "distance_to_the_valence_top_of_the_other_spin_eV": 0.53}, "ground_state": {"method": "r²SCAN+U", "program": "dft", "energy_above_hull_meV_per_atom": 0, "magnetic_order": "ferromagnetic", "kind_of_order_is_decided_in_this_method": false}, "notes_on_the_results": {"notes": ["Electrons, whose edge lies at the zone-boundary point k = (0.5, 0.5, 0): 4.48 mₑ in the ab plane and 11000 along c, with a harmonic mean of 6.71. Their density-of-states mass, that of one band with both spins which would hold as many carriers as all their valleys do, is 6.45 mₑ. At the edge's own wavevector, the next band of its spin lies 6.87 eV higher. Among the states within 0.1 eV of the edge, that vertical distance falls to about 4.97 eV. The other spin's edge lies about 1.51 eV higher.", "Holes, whose edge lies at the zone-boundary point k = (0.5, 0, 0.5): 55 mₑ in the ab plane and 2.01 along c, with a harmonic mean of 5.63. Their density-of-states mass, that of one band with both spins which would hold as many carriers as all their valleys do, is 10.4 mₑ. At the edge's own wavevector, the next band of its spin lies 0.75 eV lower. Among the states within 0.1 eV of the edge, that vertical distance falls to about 0.57 eV. The other spin's edge lies about 0.53 eV lower.", "The gap of these bands, 1.22 eV, is well under HSE06's, 3.10, but HSE06 can overstate the gaps of such compounds, so either may be the nearer.", "The remaining notes are on the crystal's structure and ground state.", "The magnetic order is undecided, since the lowest states are too close to rank with confidence."], "on_the_method": {"known_error": "We have no test on magnets or on bands as narrow as its electrons' and holes', whose masses depend strongly on the functional and the U, and whose real carriers often hop as small polarons."}}, "run_times": {"this_property": ["r²SCAN+U single point with band energies, 5 runs (10 atoms, 200 k-points, spin-polarised): from 11 s (bands at 40 k-points) to 82 s (bands at 320 k-points) on 16 vCPUs, summing to 3.2 min.", "BoltzTraP2, band interpolation and Boltzmann transport (10 atoms, 2 bands, 295 irreducible k-points): 4 s on 4 vCPUs (Intel Xeon).", "Together these used 51 vCPU-minutes."]}}